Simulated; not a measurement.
{"formula": "Tl3PbCl5", "space_group": "P4_1", "property": "electric field gradients and quadrupole couplings", "method": {"name": "r²SCAN+rVV10", "program": "dft", "known_error": "In our tests on 74 crystals, 83 quadrupole couplings of various elements lay typically 10% from the measured ones, and within 25% four times in five, though small ones can be far off."}, "notes": ["The gradients are for atoms at rest. Vzz is the tensor's principal value of largest size. A coupling is the size of eQVzz/h, for the isotope's tabulated quadrupole moment Q (Stone, IAEA, INDC(NDS)-0833, 2021). A site's number counts its element's sites in the structure's order.", "Spin–orbit coupling is left out, which can move the gradients at and beside Tl and Pb. In our tests it moved some heavy elements' by next to nothing, and Bi's in Bi₂Se₃ by over half.", "The remaining notes are on the crystal's structure and ground state.", "Without spin–orbit coupling, the gap in r²SCAN+rVV10 of a halide of Tl or Pb is typically about 10% too narrow.", "With spin–orbit coupling a gap in r²SCAN+rVV10 is usually too narrow, so it needn't be nearer the real one than the gap without."], "caution": "Some of these results are doubtful; see the notes after them.", "structure": {"cell": {"a": 8.372, "c": 14.654}, "sites": [["Tl", "4a", -0.0007, 0.1819, 0], ["Tl", "4a", 0.1245, 0.3194, 0.5804], ["Tl", "4a", 0.1835, 0.3679, 0.2694], ["Pb", "4a", 0.2975, 0.5025, 0.8446], ["Cl", "4a", 0.0154, 0.3348, 0.7988], ["Cl", "4a", 0.0385, 0.8055, 0.9018], ["Cl", "4a", 0.1762, 0.6515, 0.6716], ["Cl", "4a", 0.1914, 0.4846, 0.0526], ["Cl", "4a", 0.3664, 0.5182, 0.4555]], "relaxed_in": "r²SCAN+rVV10", "starting_structure": "a measured one from the Crystallography Open Database"}, "values": {"sites": {"Tl1": {"Vzz_1e21_V_per_m2": 6.31, "asymmetry": 0.35}, "Tl2": {"Vzz_1e21_V_per_m2": -5.4, "asymmetry": 0.89}, "Tl3": {"Vzz_1e21_V_per_m2": -6.33, "asymmetry": 0.8}, "Pb": {"Vzz_1e21_V_per_m2": 7.67, "asymmetry": 0.12}, "Cl1": {"Vzz_1e21_V_per_m2": 4.72, "asymmetry": 0.31, "Vzz_axis": "towards a neighbouring Pb", "isotope": "35Cl", "quadrupole_coupling_size_MHz": 9.32, "highest_NQR_line_MHz": 4.74}, "Cl2": {"Vzz_1e21_V_per_m2": -1.2, "asymmetry": 0.24, "Vzz_axis": "at 81° to its shortest bond (to Tl)", "isotope": "35Cl", "quadrupole_coupling_size_MHz": 2.37, "highest_NQR_line_MHz": 1.2}, "Cl3": {"Vzz_1e21_V_per_m2": -2.44, "asymmetry": 0.38, "Vzz_axis": "towards a neighbouring Tl", "isotope": "35Cl", "quadrupole_coupling_size_MHz": 4.83, "highest_NQR_line_MHz": 2.47}, "Cl4": {"Vzz_1e21_V_per_m2": 1.76, "asymmetry": 0.98, "isotope": "35Cl", "quadrupole_coupling_size_MHz": 3.48, "highest_NQR_line_MHz": 2.0}, "Cl5": {"Vzz_1e21_V_per_m2": 4.95, "asymmetry": 0.57, "Vzz_axis": "towards a neighbouring Pb", "isotope": "35Cl", "quadrupole_coupling_size_MHz": 9.77, "highest_NQR_line_MHz": 5.15}}}, "ground_state": {"method": "r²SCAN+rVV10", "program": "dft", "energy_above_hull_meV_per_atom": 5, "magnetic_order": "none"}, "notes_on_the_results": {"notes": ["By Löwdin's projections, Cl1's p orbital along the axis of Vzz holds 1.76 electrons, and the two across it 1.83 each on average; Cl3's p orbital along the axis of Vzz holds 1.83 electrons, and the two across it 1.80 each on average; Cl5's p orbital along the axis of Vzz holds 1.75 electrons, and the two across it 1.85 each on average. These counts move charge from anions to cations, so they compare only between sites with like neighbours, and to about 0.03 electron. In our tests an imbalance of under 0.2 electron followed the gradient poorly.", "We haven't compared a gradient at Tl1, Tl2, Tl3 and Pb with measurement, so the known error doesn't cover it.", "Where the asymmetry is near 1, Vzz's sign and axis say little.", "The remaining notes are on the crystal's structure and ground state.", "Another structure of this formula, one from the Materials Project in space group P2_12_12_1, lies 5 meV per atom below the crystal.", "The ground state's band edges weren't searched for again with spin–orbit coupling, so its gap with that may be too wide."]}, "run_times": {"this_property": ["r²SCAN+rVV10 single point with electric field gradients (36 atoms, 75 k-points): 40 s on 16 vCPUs (AMD EPYC).", "r²SCAN+rVV10 single point (36 atoms, 75 k-points): 57 s on 16 vCPUs (AMD EPYC).", "Together these used 26 vCPU-minutes."]}}